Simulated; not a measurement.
{"material": "amorphous SiO₂/largely crystalline HfO₂ with an oxide layer of Ag", "family": "dipole layers between amorphous silica and largely crystalline hafnia", "design": {"dopant": "Ag", "codopant": null, "share": 50}, "added_cations_1e14_per_cm2": {"Ag": 7.26}, "method": "Learned potentials made this structure. NEP89 quenched the two films, and PET-MAD relaxed them, and then, with every mass set to 25 u, melted the middle of the stack at 5000 K, held it at 3200 K for 4.5 ps, cooled it to 1400 K in 9 ps and then to 100 K, and relaxed it. r²SCAN at 500 eV (PAW, Γ point, dipole correction) then relaxed it for up to 12 steps, towards 0.12 eV/Å. Atoms tagged 0 stayed where the potentials put them, and those tagged 2 moved as one body. The undoped stacks' and crystalline oxides' values were calculated beforehand in the DFT code, with the same PAW files. A threshold shift is the vacuum step of a blank, which is the same stack with a layer of HfO₂, less this stack's.", "check_against_measurements": "This method missed its check: for six elements, differences between mean shifts were 0.32 V off, where 0.25 was allowed and predicting no change gives 0.44. That supports a large change's direction, and not its size. The other quantities are unchecked. No measured shift was compared for Ag.", "limits": "There is no silicon channel, gate metal or fixed charge, and the layer was put at the interface by hand. The potentials have no explicit long-range electrostatics. PET-MAD's energies favour large dipoles more than r²SCAN's do, so it probably exaggerates differences between layers. The slab's free faces can set its gap. The melt's height is fixed by an assumed volume for each oxide, which the added thickness mostly repeats.", "note": "This is one small glass. Its step scatters from glass to glass by 0.6 to 1.2 V, depending on the layer, so only the mean of many is a prediction. A state's shares are as the DFT code divides it among the atoms, and another division would give other shares.", "zero_of_the_shifts": "The blank only adds HfO₂ to HfO₂, which should shift nothing, yet its vacuum step lies 0.26 ± 0.05 V from that of the stack with no layer, for an unknown cause. So the zero of these shifts is unsure by about that much, and those from the blank were mostly more negative than the measured ones.", "threshold_shift_of_all_cells_V": {"mean": -0.943, "standard_error": 0.082, "cells": 121, "mean_from_the_stack_with_no_layer": -0.669}, "r2SCAN": {"vacuum_step_hafnia_less_silica_eV": -2.301, "slab_gap_eV": 2.219, "highest_filled_state_shares": {"O": 0.37, "Si": 0.02, "Hf": 0.01, "Ag": 0.6}, "lowest_empty_state_shares": {"O": 0.4, "Si": 0.04, "Hf": 0.03, "Ag": 0.53}, "threshold_shift_V": 0.913, "largest_force_left_eV_per_angstrom": 0.082, "dopants": {"Ag": {"effective_coordination_number": 2.61, "oxygen_bond_angstrom": 2.242, "share_of_its_oxygens_on_Si": 0.81, "share_of_its_oxygens_on_Hf": 0.44}}, "Si_O_Si_bridges": 42, "oxygens_on_one_Si": 12, "O_O_bonds": 0}, "structure_from_the_learned_potentials": {"cell_angstrom": [10.5, 10.5, 29.0], "elements": "O O O Si O O Si Si O O O O O O Si O O Si Si O O O Si O O Si Si Si Si O O O Si Si O O O O O O O O O Si O Si O O O O O O Si Si Si O Si O Si O Si O O Si O Si Si O O O O O O O Hf O O O Hf O O O Hf O O O O Hf Hf Hf O Hf Hf Hf O Hf Hf O Hf O Hf Hf O O O Hf Hf O O O O O Hf O O O Hf O O O Hf Hf O Hf O Hf Hf O O O O O O O O O Hf O O O O O O O O Ag Ag Ag Ag Ag O Ag O Ag Ag O", "tags": "001010111011001110000110000011110101011110001100110011000111111100001100212122211211121222112121112111212212211112122212222121111112221122221212111111111111", "positions_angstrom": [[1.993, 1.491, 9.03], [4.124, 2.274, 7.633], [5.225, 5.842, 11.163], [9.264, 4.665, 6.109], [9.145, 8.866, 10.158], [5.684, 2.677, 5.602], [4.779, 10.295, 9.635], [7.366, 3.328, 16.367], [7.956, 0.584, 10.602], [8.797, 4.752, 7.663], [9.386, 7.122, 12.344], [0.941, 5.509, 9.348], [2.145, 7.383, 8.093], [10.11, 0.345, 8.785], [6.745, 5.55, 10.695], [4.328, 5.535, 13.647], [3.343, 3.38, 10.009], [0.971, 0.713, 8.022], [4.201, 2.12, 6.027], [4.209, 0.537, 5.665], [8.827, 8.846, 6.118], [4.937, 1.402, 10.052], [8.732, 10.231, 9.388], [0.707, 1.694, 6.74], [6.186, 9.282, 6.098], [2.077, 8.446, 6.86], [9.853, 7.606, 6.428], [4.667, 9.713, 6.486], [3.923, 10.376, 12.194], [7.569, 8.996, 12.221], [1.019, 7.417, 10.676], [6.67, 4.702, 9.299], [0.854, 7.152, 9.058], [1.133, 5.722, 10.95], [7.365, 2.613, 7.732], [7.667, 4.666, 11.758], [4.688, 10.034, 8.074], [6.075, 9.477, 10.131], [4.675, 3.512, 12.064], [2.569, 5.385, 11.664], [3.503, 9.494, 13.422], [10.065, 7.369, 8.054], [2.804, 2.816, 5.454], [7.881, 3.848, 8.65], [3.66, 9.751, 10.695], [9.126, 3.879, 11.431], [1.689, 9.894, 7.465], [1.978, 3.761, 7.731], [10.463, 4.817, 11.617], [7.505, 6.941, 10.478], [3.549, 8.567, 6.185], [7.71, 10.076, 8.121], [6.831, 10.15, 11.389], [4.071, 2.382, 11.064], [2.926, 2.761, 8.6], [8.186, 3.61, 5.435], [1.425, 3.113, 6.346], [5.636, 0.274, 12.351], [9.555, 10.072, 16.021], [6.395, 9.911, 18.457], [8.49, 7.92, 11.344], [9.367, 2.7, 12.463], [3.919, 10.081, 17.929], [4.119, 5.124, 12.129], [9.304, 6.249, 5.692], [7.235, 2.443, 6.11], [7.643, 9.903, 6.511], [7.726, 0.898, 5.819], [8.868, 3.403, 9.876], [3.275, 1.386, 12.076], [0.268, 4.088, 5.775], [0.856, 7.983, 5.877], [8.279, 4.894, 23.512], [9.118, 8.429, 19.749], [1.735, 3.141, 23.136], [7.91, 3.464, 14.864], [8.277, 1.394, 23.508], [0.264, 10.142, 21.751], [9.65, 8.391, 22.037], [6.844, 1.652, 19.286], [6.507, 7.035, 18.524], [0.262, 3.143, 21.749], [5.136, 8.425, 17.861], [0.051, 0.833, 15.765], [0.817, 3.501, 16.81], [2.986, 10.149, 21.553], [1.483, 8.336, 19.69], [1.736, 10.142, 23.138], [1.736, 6.64, 23.132], [6.986, 6.641, 23.14], [6.953, 4.744, 19.54], [3.055, 3.176, 19.522], [4.402, 8.394, 22.034], [2.626, 10.1, 19.437], [3.03, 8.394, 23.504], [8.104, 10.367, 19.361], [8.15, 6.482, 19.435], [9.525, 4.814, 19.812], [6.982, 3.141, 23.137], [9.322, 6.54, 17.842], [8.184, 3.082, 19.464], [0.195, 4.957, 18.01], [0.587, 1.393, 23.564], [5.379, 8.637, 15.982], [3.03, 4.891, 23.502], [9.65, 1.392, 22.037], [1.417, 1.547, 17.057], [5.839, 8.395, 23.565], [5.512, 3.141, 21.746], [3.313, 1.631, 16.602], [9.073, 10.038, 17.623], [1.243, 10.072, 17.91], [5.188, 1.253, 17.99], [2.988, 6.643, 21.548], [4.023, 6.6, 17.837], [5.514, 6.643, 21.75], [4.397, 1.391, 22.037], [0.589, 4.894, 23.562], [1.3, 6.662, 17.797], [8.238, 10.142, 21.553], [6.985, 10.142, 23.136], [9.648, 4.892, 22.037], [8.28, 8.392, 23.51], [5.419, 5.162, 18.265], [0.589, 8.389, 23.563], [2.707, 6.665, 19.402], [0.108, 8.34, 18.089], [4.035, 8.366, 19.855], [10.378, 8.64, 16.049], [4.123, 1.313, 19.897], [6.411, 4.628, 16.643], [8.236, 6.642, 21.554], [0.264, 6.641, 21.743], [5.838, 4.892, 23.561], [9.359, 1.422, 19.895], [1.704, 4.72, 19.334], [4.401, 4.892, 22.032], [5.836, 1.391, 23.563], [2.983, 3.137, 21.549], [3.028, 1.393, 23.512], [4.139, 5.042, 19.964], [8.234, 3.145, 21.552], [1.741, 1.739, 19.059], [5.516, 10.143, 21.744], [6.501, 1.947, 16.582], [6.519, 5.253, 14.177], [3.422, 0.247, 15.067], [9.894, 7.762, 14.188], [6.532, 2.498, 13.345], [4.622, 7.408, 14.501], [4.581, 3.261, 18.211], [6.206, 10.461, 15.008], [8.401, 10.068, 14.927], [8.866, 0.91, 13.379], [10.21, 3.216, 14.609], [8.597, 3.432, 17.502]]}, "structure_after_r2SCAN": {"cell_angstrom": [10.5, 10.5, 29.0], "elements": "O O O Si O O Si Si O O O O O O Si O O Si Si O O O Si O O Si Si Si Si O O O Si Si O O O O O O O O O Si O Si O O O O O O Si Si Si O Si O Si O Si O O Si O Si Si O O O O O O O Hf O O O Hf O O O Hf O O O O Hf Hf Hf O Hf Hf Hf O Hf Hf O Hf O Hf Hf O O O Hf Hf O O O O O Hf O O O Hf O O O Hf Hf O Hf O Hf Hf O O O O O O O O O Hf O O O O O O O O Ag Ag Ag Ag Ag O Ag O Ag Ag O", "tags": "001010111011001110000110000011110101011110001100110011000111111100001100212122211211121222112121112111212212211112122212222121111112221122221212111111111111", "positions_angstrom": [[1.993, 1.491, 9.03], [4.124, 2.274, 7.633], [5.233, 5.939, 11.104], [9.264, 4.665, 6.109], [9.157, 8.907, 10.195], [5.684, 2.677, 5.602], [4.762, 10.334, 9.639], [7.069, 3.66, 16.483], [7.927, 0.603, 10.597], [8.797, 4.752, 7.663], [9.407, 7.246, 12.459], [0.957, 5.51, 9.351], [2.145, 7.383, 8.093], [10.11, 0.345, 8.785], [6.757, 5.607, 10.669], [4.359, 5.74, 13.6], [3.346, 3.424, 9.987], [0.971, 0.713, 8.022], [4.201, 2.12, 6.027], [4.209, 0.537, 5.665], [8.827, 8.846, 6.118], [4.953, 1.451, 10.055], [8.725, 10.25, 9.396], [0.707, 1.694, 6.74], [6.186, 9.282, 6.098], [2.077, 8.446, 6.86], [9.853, 7.606, 6.428], [4.667, 9.713, 6.486], [3.904, 10.484, 12.215], [7.536, 9.026, 12.235], [0.992, 7.434, 10.674], [6.685, 4.74, 9.287], [0.854, 7.152, 9.058], [1.13, 5.752, 10.951], [7.365, 2.613, 7.732], [7.636, 4.712, 11.758], [4.688, 10.034, 8.074], [6.042, 9.496, 10.147], [4.691, 3.63, 12.041], [2.572, 5.43, 11.66], [3.393, 9.708, 13.489], [10.065, 7.369, 8.054], [2.804, 2.816, 5.454], [7.881, 3.848, 8.65], [3.637, 9.835, 10.723], [9.099, 3.938, 11.442], [1.689, 9.894, 7.465], [1.978, 3.761, 7.731], [10.432, 4.884, 11.621], [7.582, 6.966, 10.506], [3.549, 8.567, 6.185], [7.71, 10.076, 8.121], [6.803, 10.178, 11.396], [4.101, 2.469, 11.049], [2.926, 2.761, 8.6], [8.186, 3.61, 5.435], [1.425, 3.113, 6.346], [5.609, 0.294, 12.364], [9.235, 10.372, 16.14], [6.048, 10.268, 18.576], [8.513, 7.978, 11.396], [9.315, 2.803, 12.534], [3.579, 10.412, 18.044], [4.139, 5.25, 12.105], [9.304, 6.249, 5.692], [7.235, 2.443, 6.11], [7.643, 9.903, 6.511], [7.726, 0.898, 5.819], [8.852, 3.418, 9.9], [3.294, 1.507, 12.071], [0.268, 4.088, 5.775], [0.856, 7.983, 5.877], [7.898, 5.255, 23.644], [8.761, 8.788, 19.899], [1.353, 3.502, 23.268], [7.703, 3.793, 15.017], [7.895, 1.756, 23.639], [-0.118, 10.503, 21.882], [9.268, 8.752, 22.169], [6.493, 2.017, 19.382], [6.164, 7.387, 18.632], [-0.12, 3.504, 21.88], [4.81, 8.777, 17.915], [-0.294, 1.159, 15.906], [0.516, 3.841, 16.99], [2.605, 10.51, 21.684], [1.143, 8.694, 19.828], [1.354, 10.503, 23.27], [1.354, 7.002, 23.263], [6.605, 7.003, 23.271], [6.598, 5.095, 19.648], [2.71, 3.536, 19.642], [4.02, 8.755, 22.166], [2.3, 10.455, 19.555], [2.648, 8.755, 23.636], [7.75, 10.718, 19.472], [7.792, 6.839, 19.556], [9.173, 5.17, 19.955], [6.601, 3.502, 23.268], [8.982, 6.89, 17.993], [7.826, 3.431, 19.591], [-0.137, 5.307, 18.155], [0.205, 1.754, 23.696], [5.066, 8.984, 16.05], [2.648, 5.252, 23.634], [9.268, 1.753, 22.168], [1.105, 1.882, 17.155], [5.457, 8.757, 23.696], [5.13, 3.502, 21.878], [2.991, 1.914, 16.665], [8.728, 10.349, 17.742], [0.896, 10.436, 18.063], [4.839, 1.612, 18.067], [2.607, 7.005, 21.68], [3.684, 6.961, 17.952], [5.133, 7.005, 21.882], [4.015, 1.752, 22.168], [0.207, 5.256, 23.694], [0.964, 7.011, 17.948], [7.856, 10.503, 21.685], [6.603, 10.503, 23.268], [9.266, 5.254, 22.169], [7.898, 8.753, 23.642], [5.082, 5.512, 18.357], [0.207, 8.75, 23.694], [2.377, 7.029, 19.524], [-0.226, 8.692, 18.238], [3.69, 8.719, 19.996], [10.093, 8.967, 16.192], [3.778, 1.672, 20.025], [6.098, 4.946, 16.769], [7.855, 7.003, 21.686], [-0.118, 7.002, 21.874], [5.456, 5.253, 23.693], [8.994, 1.772, 20.034], [1.356, 5.074, 19.486], [4.019, 5.253, 22.164], [5.454, 1.752, 23.694], [2.601, 3.499, 21.681], [2.647, 1.755, 23.644], [3.801, 5.398, 20.087], [7.852, 3.507, 21.684], [1.424, 2.093, 19.157], [5.134, 10.504, 21.875], [6.18, 2.283, 16.686], [6.546, 5.626, 14.174], [3.159, 0.507, 15.113], [9.768, 8.021, 14.307], [6.456, 2.812, 13.361], [4.568, 7.628, 14.521], [4.215, 3.611, 18.314], [5.932, 10.848, 15.028], [8.095, 10.3, 15.038], [8.632, 1.1, 13.47], [9.979, 3.491, 14.694], [8.268, 3.764, 17.652]]}, "run_times": ["melt and quench of 2 cells with the learned potential PET-MAD, 64 runs (156 atoms): 2,082 to 5,046 s each on 4 vCPUs (AMD EPYC, Intel Xeon).", "r²SCAN relaxation, 124 runs (156 atoms): 103 to 966 s each on 16 vCPUs (AMD EPYC, Intel Xeon).", "HSE06 single point, 4 runs (156 atoms): 426 to 676 s each on 16 vCPUs (AMD EPYC, Intel Xeon)."]}